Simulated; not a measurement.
{"what": "the Si 2p and O 1s XPS lines at a defect", "defect": "interstitial H", "place": "0.9 Å into the Si₀.₇₅Ge₀.₂₅ from interface 2, strained Si₀.₇₅Ge₀.₂₅(001) under SiO₂", "stack": "SiO₂ on strained Si₀.₇₅Ge₀.₂₅(001)", "series": ["XPS lines: interstitial H in a stack of SiO₂ on strained Si₀.₇₅Ge₀.₂₅(001), by its depth at interface 2, strained Si₀.₇₅Ge₀.₂₅(001) under SiO₂"], "model": "The clean cell has 208 atoms and is 10.9 × 10.9 Å in the plane. It repeats 18 Å of Si₀.₇₅Ge₀.₂₅ and 12 Å of amorphous SiO₂, with no vacuum. In the plane the Si₀.₇₅Ge₀.₂₅ has r²SCAN's lattice constant of Si (a = 5.444 Å). The alloy is ordered, but its atoms that bond to the film's anions are all Si, and so are those that bear H. Its band edges are those of a 16-atom cell of another order, which in r²SCAN lay within 0.06 eV (about 10% of the gap) of the mean of six random 64-atom ones. The film is one small, fully bonded network of about 2.2 g/cm³, which stands in for the glass. The channel's atoms with one, two and three bonds to O number 2, 5 and 2 at interface 1, and 2, 5 and 0 at interface 2. The cell has the bonds of a model of SiO₂ on Si(001). That is one of 48 networks that were annealed by switching bonds under a model of springs, with six H atoms on chosen sorts of site. The learned potential PET-MAD relaxed the lowest, and r²SCAN chose among eight for a low energy, a clean gap, a small field in the channel and a usual density. The cell was aged until 47 anneals and pushes with PET-MAD proposed nothing that r²SCAN put 0.01 eV lower. r²SCAN then relaxed its atoms and its period. A real interface has many local structures, and this is only one. The disorder of so small a cell leaves a built-in field of about 0.5 V/nm in the film, in HSE06, which shifts its levels with depth. The alloy's order has two planes of pure Si and two of half Ge in turn, which a trend with depth will follow. The three planes beside interface 2 have no Ge.", "method": "XPS binding energies by ΔSCF in VASP 6.6.1, with plane waves to 420 eV and PAW potentials, in the screened hybrid HSE06, the meta-GGA r²SCAN and the GGA PBEsol, each self-consistent. A binding energy is the total energy with one core electron taken from one atom, less the ground state's, with the atoms held. The valence electrons relax about the hole. The hole is spherical and has no spin, and the other core electrons are frozen, so there are no multiplets, spin–orbit splittings, satellites or widths. The structures were relaxed beforehand in our DFT code's HSE06. The runs have the one k-point (¼, ¼, ¼). The electron leaves the cell, and the hole's periodic images are removed by this study's own solution of Komsa and Pasquarello's model, with the layers' calculated optical permittivities. That leaves a lone hole at its nearest interface, with the thick layer on each side going on for ever, and with any layer of under 8.5 Å between them as it is. No layer has free carriers. The defect has the lowest form that a search found near its site, from starts that were built by rule or proposed by learned potentials. It's named as it was built, and its bonds show what it became. Only a few of the added and near atoms have a hole. Most near ones were picked for a bond to an added atom or for the largest change of their potential in our DFT code, so they aren't typical. Each charge has the spin that a search for lower electronic states found in our DFT code, and keeps it with the hole. Of the charges that stayed at the defect, those given are up to three that HSE06 has lowest as the Fermi level crosses the gap of Si₀.₇₅Ge₀.₂₅, with the one at its top, and the neutral one of a bare O vacancy. None under −4 was tried, and those over +4 only for some impurities and added protons. The defect's own images are removed by that model too, with static permittivities, and its cell is lined up with the clean stack at the far atoms. The PAW files are Ge_d_GW, H, O and Si_GW. VASP's warning from BRMIX comes once, as a charged cell's run starts from neutral atoms' densities, and is harmless there. Where mixing didn't settle, a run went on by direct minimisation, and any error from FEXCP is that first try's.", "known_errors": "Against measurements, this study's HSE06 values (r²SCAN's at metals) were off on average by 0.32 eV (28.4%) in 55 shifts of atoms at interfaces or defects (with the right sign in 50 of the 51 of 0.3 eV or more), 0.33 eV (12.1%) in 16 shifts between layers (with the right sign in 16 of the 16 of 0.3 eV or more) and 0.42 eV (42% of a typical shift of 1 eV) in 38 lines counted from another element's or from a metal's Fermi level. Our marks are 25% with nine right signs in ten for each of the first two groups, and 0.5 eV for the third. By those, the first misses. Without GeO₂'s values, whose miss led us to change Ge's PAW file, the first group was 0.29 eV (26.6%) off, and the first misses. 49 more measured values have no calculated one. A measured peak's assignment to a bonding is itself often inferred, and some were measured on another shell, as Ga's and Ge's 3d. Of the shifts in the first two groups, Si's 36 were 0.20 eV (10.8%) off; O's 12 were 0.50 eV (32.1%) off. As a test of the frozen core, HSE06's shifts between gas molecules were set against all-electron ΔSCF in PySCF: Si 2p was, on average over 5 shifts, 0.26 eV (12%) too large; O 1s was, on average over 15 shifts, 0.02 eV (1%) off. In r²SCAN, a cell of twice the area moved six shifts in three clean stacks by up to 0.04 eV (4% of a shift of 1 eV), and a 4 × 4 mesh of k-points by up to 0.01. A shift between two layers includes this model's interface dipole. Its error can only be judged from the band offsets, which have the functional's own error too. Over this study's defects the size checks average 0.02, 0.03 and 0.07 eV at charges 0, ±1 and ±2 (about 9, 3 and 6% of the initial-state changes), though far-reaching forms have none. At ±3 and ±4, where few have one, the correction for the defect's images averages 0.4 eV (25%). No higher charge has one, so those are the least sure. ", "notes": ["No value is given where the hole pulls an empty level under the filled ones, and draws electrons into it, which sudden photoemission need not do. That is so in HSE06, r²SCAN and PBEsol for Si12 in charge +1."], "conventions": "A shift is positive where the binding energy is higher, and counts from a layer's mean line in the clean stack: Si 2p from that of the Si₀.₇₅Ge₀.₂₅ and O 1s from that of the amorphous SiO₂. A mean line is that of the layer's regular inner atoms, with their mean initial state and the mean screening of up to three of them. A shift's initial-state part is that of the core's Kohn–Sham level in the ground state, and its final-state part is the rest, which comes from how the hole is screened. Each binding energy is calculated as a difference from the same line in a gas, and put on an absolute scale by the measured Si 2p at 107.3 eV in SiH₄ (as given in Ozaki, arXiv:1607.05544, 2016) and O 1s at 539.9 eV in H₂O (as given in Huang, J. Chem. Theory Comput., 20, 7990, 2024). A shift uses no measured value. The valence edge of Si₀.₇₅Ge₀.₂₅ is its bulk's, at the layer's middle in the clean stack, in each functional's own bands, and a crystal's includes spin–orbit coupling. Its distance from this cell's last filled level is our DFT code's, with r²SCAN's for PBEsol. A measurement from the Fermi level is higher by that level's height over the edge. An IAO charge is an atom's charge in our DFT code's intrinsic atomic orbitals, in HSE06, without the hole. Atoms keep their numbers in the clean stack. A depth counts from the plane that divides two layers, which an interface's own atoms can lie on either side of. Both interfaces are strained Si₀.₇₅Ge₀.₂₅(001) under SiO₂. Added atoms follow the last. A change is an atom's binding energy with the defect, less its own in the clean stack. Places in Å count from the defect's centre, with z across the layers. A size check is what a cell of twice the area, relaxed again, would add to a line's initial-state part, going by the potential at that atom in our DFT code's HSE06. The values don't include it.", "mean_lines_of_the_clean_stack": [{"line": "Si 2p", "layer": "Si₀.₇₅Ge₀.₂₅", "inner_atoms": 56, "of_which_a_hole_counts_in_the_mean": 1, "shift_eV": "the zero", "Si 2p binding energy from the valence edge of Si₀.₇₅Ge₀.₂₅, eV": {"HSE06": 99.41, "r²SCAN": 99.53, "PBEsol": 99.84}, "standard_deviation_of_their_initial_state_shifts_in_PBEsol_eV": 0.09, "slope_of_the_layer's_initial_state_shifts_along_z_in_PBEsol_eV_per_nm": -0.04, "part of the line that is screening by the other layers, in the continuum model, eV": 0.02}, {"line": "Si 2p", "layer": "amorphous SiO₂", "inner_atoms": 17, "of_which_a_hole_counts_in_the_mean": 3, "shift_eV": {"HSE06": 4.19, "r²SCAN": 4.3, "PBEsol": 3.9}, "Si 2p binding energy from the valence edge of Si₀.₇₅Ge₀.₂₅, eV": {"HSE06": 103.6, "r²SCAN": 103.83, "PBEsol": 103.75}, "standard_deviation_of_their_initial_state_shifts_in_PBEsol_eV": 0.22, "slope_of_the_layer's_initial_state_shifts_along_z_in_PBEsol_eV_per_nm": 0.67, "part of the line that is screening by the other layers, in the continuum model, eV": -0.24}, {"line": "O 1s", "layer": "amorphous SiO₂", "inner_atoms": 28, "of_which_a_hole_counts_in_the_mean": 3, "shift_eV": "the zero", "O 1s binding energy from the valence edge of Si₀.₇₅Ge₀.₂₅, eV": {"HSE06": 532.59, "r²SCAN": 532.88, "PBEsol": 533.03}, "standard_deviation_of_their_initial_state_shifts_in_PBEsol_eV": 0.15, "slope_of_the_layer's_initial_state_shifts_along_z_in_PBEsol_eV_per_nm": 0.67, "part of the line that is screening by the other layers, in the continuum model, eV": -0.24}], "the_same_atoms_in_the_clean_stack": [{"atom": "Si12", "place": "1.9 Å into the Si₀.₇₅Ge₀.₂₅ from interface 2", "bonds_angstrom": {"Si2": 2.383, "Si17": 2.386, "Si3": 2.391, "Si20": 2.398}, "iao_charge": -0.17, "Si 2p shift, eV": {"HSE06": 0.08, "r²SCAN": 0.06, "PBEsol": 0.05}, "parts_of_PBEsol's_shift_eV": {"initial_state": -0.06, "final_state": 0.11}}, {"atom": "O205", "place": "0.2 Å into the Si₀.₇₅Ge₀.₂₅ from interface 2", "bonds_angstrom": {"Si3": 1.651, "Si4": 1.653}, "bond_angles_degrees": [148], "iao_charge": -0.88, "O 1s shift, eV": {"HSE06": -1.21, "r²SCAN": -1.21, "PBEsol": -1.2}, "parts_of_PBEsol's_shift_eV": {"initial_state": 0.22, "final_state": -1.42}}], "with_the_defect": [{"charge": "+1", "net_spin_moment_mu_B": 0, "Fermi levels at which our DFT code's HSE06 has it lowest of the charges that stayed at the defect, in eV over the valence edge of Si₀.₇₅Ge₀.₂₅ where that layer comes nearest, in a gap of 0.91 eV": [0.0, 0.59], "place": "1.0 Å into the Si₀.₇₅Ge₀.₂₅ from interface 2", "new_bonds_angstrom": {"Si3–H209": 1.65, "Si12–H209": 1.6}, "broken_bonds_angstrom": {"Si3–Si12": 3.14}, "atoms_with_a_hole": [{"atom": "Si12", "which": "bonded to the added H", "place": "2.1 Å into the Si₀.₇₅Ge₀.₂₅ from interface 2", "bonds_angstrom": {"H209": 1.6, "Si17": 2.355, "Si20": 2.372, "Si2": 2.376}, "iao_charge": 0.13, "size_check_eV": -0.01}, {"atom": "O205", "which": "2.5 Å from the defect's centre", "place": "0.1 Å into the Si₀.₇₅Ge₀.₂₅ from interface 2", "bonds_angstrom": {"Si3": 1.61, "Si4": 1.68}, "bond_angles_degrees": [150], "iao_charge": -0.87, "O 1s shift, eV": {"HSE06": -0.24, "r²SCAN": -0.29, "PBEsol": -0.41}, "parts_of_PBEsol's_shift_eV": {"initial_state": 1.03, "final_state": -1.44}, "change_eV": {"HSE06": 0.97, "r²SCAN": 0.91, "PBEsol": 0.8}, "parts_of_PBEsol's_change_eV": {"initial_state": 0.81, "final_state": -0.01}, "size_check_eV": -0.02}], "near_atoms_angstrom": {"H209": [0.0, 0.0, 0.0], "Si12": [0.92, -0.77, 1.05], "Si3": [-0.6, 1.4, -0.63], "O160": [-1.31, 0.71, -1.9], "O205": [0.74, 2.25, -0.91], "Si2": [2.41, -1.94, -0.4], "Si17": [-0.6, -2.0, 2.37], "Si11": [-2.03, 2.28, 0.97], "Si20": [2.17, 0.83, 2.28], "O156": [-2.57, -1.57, -1.37], "Si139": [-2.09, -0.58, -2.54], "O175": [3.13, -0.8, -1.33], "O187": [1.82, -3.06, -1.43], "O207": [-1.01, -1.35, -3.45], "Si4": [1.88, 3.37, -0.4], "H111": [-0.24, -3.76, -1.3], "Si24": [-3.26, 0.8, 2.35]}, "PBEsol's initial-state changes of the near atoms' lines, with no hole, eV": {"Si12 2p": 1.05, "Si3 2p": 1.05, "O160 1s": 0.81, "O205 1s": 0.81, "Si2 2p": 0.36, "Si17 2p": 0.33, "Si11 2p": 0.59, "Si20 2p": 0.4, "O156 1s": 0.4, "Si139 2p": 0.49, "O175 1s": 0.37, "O187 1s": 0.36, "O207 1s": 0.4, "Si4 2p": 0.45, "Si24 2p": 0.37}}, {"charge": "−1", "net_spin_moment_mu_B": 0, "Fermi levels at which our DFT code's HSE06 has it lowest of the charges that stayed at the defect, in eV over the valence edge of Si₀.₇₅Ge₀.₂₅ where that layer comes nearest, in a gap of 0.91 eV": [0.59, 0.91], "place": "0.5 Å into the Si₀.₇₅Ge₀.₂₅ from interface 2", "new_bonds_angstrom": {"Si12–H209": 1.54}, "broken_bonds_angstrom": {"Si12–Si20": 2.84}, "atoms_with_a_hole": [{"atom": "Si12", "which": "bonded to the added H", "place": "1.5 Å into the Si₀.₇₅Ge₀.₂₅ from interface 2", "bonds_angstrom": {"H209": 1.539, "Si2": 2.345, "Si3": 2.356, "Si17": 2.369}, "iao_charge": -0.06, "Si 2p shift, eV": {"HSE06": -0.49, "r²SCAN": -0.5, "PBEsol": -0.47}, "parts_of_PBEsol's_shift_eV": {"initial_state": -0.71, "final_state": 0.24}, "change_eV": {"HSE06": -0.58, "r²SCAN": -0.57, "PBEsol": -0.52}, "parts_of_PBEsol's_change_eV": {"initial_state": -0.65, "final_state": 0.13}, "size_check_eV": -0.04}, {"atom": "O205", "which": "4.1 Å from the defect's centre", "place": "0.2 Å into the Si₀.₇₅Ge₀.₂₅ from interface 2", "bonds_angstrom": {"Si3": 1.654, "Si4": 1.655}, "bond_angles_degrees": [149], "iao_charge": -0.88, "O 1s shift, eV": {"HSE06": -1.58, "r²SCAN": -1.54, "PBEsol": -1.48}, "parts_of_PBEsol's_shift_eV": {"initial_state": -0.08, "final_state": -1.4}, "change_eV": {"HSE06": -0.36, "r²SCAN": -0.34, "PBEsol": -0.28}, "parts_of_PBEsol's_change_eV": {"initial_state": -0.3, "final_state": 0.02}, "size_check_eV": -0.03}], "near_atoms_angstrom": {"H209": [0.0, 0.0, 0.0], "Si12": [0.87, 0.83, 0.97], "H111": [0.28, -2.11, -0.74], "O156": [-2.33, 0.11, -0.93], "Si139": [-1.61, 1.13, -1.95], "Si2": [2.8, -0.22, 0.14], "Si3": [0.01, 2.83, 0.08], "O160": [-0.87, 2.39, -1.27], "Si9": [-1.58, -1.67, 1.68], "Si17": [-0.13, -0.22, 2.84], "O207": [-0.53, 0.31, -2.83], "O187": [2.41, -1.45, -0.9], "Si1": [-0.32, -3.02, 0.24], "Si6": [-3.11, -0.48, 0.37], "O178": [1.0, -1.82, -3.15], "O175": [3.65, 0.86, -0.79], "Si133": [2.47, -1.68, -2.5], "O205": [1.19, 3.93, -0.31]}, "PBEsol's initial-state changes of the near atoms' lines, with no hole, eV": {"Si12 2p": -0.65, "O156 1s": -0.33, "Si139 2p": -0.28, "Si2 2p": -0.45, "Si3 2p": -0.45, "O160 1s": -0.36, "Si9 2p": -0.3, "Si17 2p": -0.45, "O207 1s": -0.26, "O187 1s": -0.35, "Si1 2p": -0.25, "Si6 2p": -0.25, "O178 1s": -0.23, "O175 1s": -0.27, "Si133 2p": -0.29}}], "agreement_of_the_functionals_on_the_changes": {"margin": 0.1, "all methods": {"on_each_atom's_sign": {"agree": 3, "disagree": 0}, "on_each_pair's_order": {"agree": 3, "disagree": 0}}, "r²SCAN against HSE06": {"on_each_atom's_sign": {"agree": 3, "disagree": 0}, "on_each_pair's_order": {"agree": 3, "disagree": 0}, "mean_difference": -0.01, "mean_absolute_difference_as_percent_of_the_mean_size": 4.7, "mean_absolute_difference_in_changes_between_atoms_as_percent_of_their_mean_size": 5.2}, "PBEsol against HSE06": {"on_each_atom's_sign": {"agree": 3, "disagree": 0}, "on_each_pair's_order": {"agree": 3, "disagree": 0}, "mean_difference": -0.01, "mean_absolute_difference_as_percent_of_the_mean_size": 16.2, "mean_absolute_difference_in_changes_between_atoms_as_percent_of_their_mean_size": 16.1}}, "median minutes for one hole on 32 CPUs, with each functional starting from the last one's orbitals": {"PBEsol": 3.3, "r²SCAN": 4.1, "HSE06": 18.9}, "run_times": ["single points of the ground state in VASP, in PBEsol, then r²SCAN, then HSE06, 3 runs (208 to 209 atoms): 2,091 to 2,531 s each on 32 vCPUs (AMD EPYC).", "single points with a core hole in VASP, in PBEsol, then r²SCAN, then HSE06, 13 runs (208 to 209 atoms): 1,094 to 2,847 s each on 32 vCPUs (AMD EPYC, Intel Xeon)."]}